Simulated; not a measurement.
{"fragment": "HI", "formula": "HI", "covered_by": "(EtCp)*, 4 in the cell, or 2.3 a nm²", "abbreviations": {"EtCp": "ethylcyclopentadienyl, C7H9"}, "face": "Mo(110)", "about": "Part of a network of reactions for the thermal atomic layer deposition of Mo on itself. The slab was cut from the crystal at rev-vdW-DF2's lattice (a = 3.149 Å), and is 6.7 Å thick, with its lowest 50% of atoms held. In rev-vdW-DF2's tests of this slab with Cl, CO and an adatom, a finer k-mesh than the energies' moved an energy of adsorption by up to 0.03 eV (1.5%), a wider cell (where the site was the same) by 0.02 eV (0.8%), and more held layers by 0.02 eV (0.9%), where the percentages are of those energies' mean size. ", "method": "Plane-wave PAW DFT in our DFT code. rev-vdW-DF2 made the structures and vibrations, from starts that learned potentials proposed, and r²SCAN+rVV10, optB88-vdW and RPBE are single points on those structures. optB88-vdW is close kin to rev-vdW-DF2, so their agreement shows little. RPBE has no dispersion, so it binds large fragments too weakly, to the slab and to each other. A star marks what is adsorbed. Energies are electronic, with no zero-point energy unless they say so. PET-MAD ran with D3 dispersion. The slab is Mo100, with its lowest 50 atoms held, in a cell of 1.75 nm² by 25 Å, with a dipole correction. Its k-mesh is 2×2 shifted for structures and 3×3 for energies, which are extrapolated from a Gaussian smearing of 0.2 eV. Each energy had a search for lower electronic states. rev-vdW-DF2's also tested for a magnet, and the other methods have spin only where it found one. In a bond or a structure the slab's atoms are marked (s) and the layer's (l), and z is from the slab's highest atom under the layer alone. Atoms count as bonded within 1.22 times the sum of their covalent radii plus 0.1 Å, and hollows of different stacking aren't told apart. Wavenumbers are with the slab held still, so by the reduced mass the stretch of a bond to one of its atoms is too low, by up to about half where that atom is much the lighter. The layer is held still too, so the stretch of a heavy atom's bond to one of its light atoms can be several times too low. The layer's copies are spectators, and whatever the equation names is added to them. Every structure has that same count, which stay whole on the slab but are arranged anew, and its energy is taken against the layer alone, as its own search arranged it, which needn't be the lowest way. What is added can squeeze the spectators into the rest of a small cell, which can cost more than on a wide face at this coverage. Only a metal atom that is added, bare or in a complex, may bond to spectators, and not if one of its ligands is their like. Any other bond to one counts as another species, and so as another step. Whether such a layer would form, or last at a process's temperature, isn't tested here.", "the_layer_alone_in_rev-vdW-DF2": {"copies_by_their_bonds": {"C to 1 Mo; C to 2 Mo (×4)": 3, "C to 1 Mo (×2); C to 2 Mo; C to 3 Mo (×2)": 1}}, "known_errors": ["Against 9 binding energies of H, O and small molecules on Ru, Rh and Ir, derived from measurements, the mean absolute error was 0.33 eV (29% of the mean size) in rev-vdW-DF2, 0.49 (43%) in r²SCAN+rVV10, 0.33 (29%) in optB88-vdW and 0.29 (25%) in RPBE. In rev-vdW-DF2, all of them were too strong. RPBE's error is mostly that of NH₃ and two alkanes, which it binds too weakly or not at all. In rev-vdW-DF2, 7 differences between them of over 0.2 eV (0.61 on average) were 25% off, and 100% had the right sign. So rev-vdW-DF2 missed our pass mark (0.2 eV and 25%, with differences under 50% off and 85% right in sign). Trends between faces are barely tested. No measured case had a halogen, a precursor or a large ligand, or was on Mo or a compound.", "That check is of clean faces. Among spectators only two values were checked, water's binding among O on Ru and CO's barrier to burning among O on Rh (with 0.44 of a layer, against the measured 0.5), and the mean absolute error was 0.18 eV (20% of the mean size) in rev-vdW-DF2, 0.33 (37%) in r²SCAN+rVV10, 0.18 (21%) in optB88-vdW and 0.27 (30%) in RPBE. These are too few for a pass.", "A lower arrangement may exist. A fragment that is no step's reactant has seldom had such a start.", "Of 161 random states and tops on covered faces, a search twice as long from another seed found one lower by over 0.1 eV for 29 (18%), by 1.12 eV at most, and only a higher one for 25. It found one for 1 of the 2 that had none.", "In 14 random cases with no spin in the narrower cells, VASP's r²SCAN+rVV10 gave the saddles' heights over their two ends within 0.008 eV of this program's on average (1.0% of their mean size), and 0.04 eV at worst."], "search": "The learned potential PET-MAD relaxed 73 starts, and then 32 changes to the lowest. Some were set aside, as it broke up (24 starts). Another learned potential relaxed the lowest again. DFT relaxed 4 of the proposed structures.", "reaction": "HI(g) → HI*", "its_energy_eV": {"covered": {"rev-vdW-DF2": -0.3, "r²SCAN+rVV10": -0.32, "optB88-vdW": -0.37, "RPBE": 0.09, "range": "0.46 eV, 170% of their mean size (0.07 eV without RPBE)", "signs": "differ, but only by RPBE's"}, "clean": {"rev-vdW-DF2": -0.91, "r²SCAN+rVV10": -1.01, "optB88-vdW": -0.89, "RPBE": -0.32}}, "in_rev-vdW-DF2": {"bonded": "it lies clear of the slab", "bonded_on_the_clean_face": "I to 2 Mo", "bonds_to_the_slab_Å": "none, and the nearest contact is 4.20 Å", "own_bonds_Å": {"I1–H2": 1.64}, "bader_charge_e": -0.01, "bader_charges_e": {"I1": 0.02, "H2": -0.03}, "work_function_eV": {"the_layer_alone": 3.34, "with_it": 3.45}, "wavenumbers_cm-1": "14 19 32 131 203 2107", "to_the_nearest_spectators_Å": ["H2–C(l) 2.50", "I1–H(l) 3.45", "I1–H(l) 3.81"], "structure_Å": "I1 0.00 0.00 5.14; H2 0.72 -1.12 4.18; C(l) 0.92 -2.31 1.99; H(l) -2.13 0.77 2.53; H(l) 3.01 2.35 5.13"}, "notes": ["Some of the clean face's values are from a cell of another width.", "HI* is bound differently on the clean face (I to 2 Mo), so the two faces' values are of unlike states."], "doubts": ["Some of these results are doubtful; see the notes after them."], "notes_on_the_results": {"doubts": ["In rev-vdW-DF2 1 of 4 starts of HI* didn't stay as they were. The lowest of those became H* + I*, 1.27 eV below the given state, which may be short-lived.", "In rev-vdW-DF2 1 of 5 starts of HI* on the clean face didn't stay as they were. The lowest of those became H* + I*, 2.49 eV below the given state, which may be short-lived."]}, "run_times": ["a search for a fragment's layers with the learned potential PET-MAD (244 atoms): 8,285 s on 16 vCPUs (AMD EPYC).", "anneals by molecular dynamics, and relaxations with a learned potential, and not DFT (164 atoms): 132 s on one shared H100.", "relaxations with a learned potential, and not DFT, 2 runs (164 to 166 atoms): 2 s each on one shared H100.", "rev-vdW-DF2 relaxation of a slab in our DFT code, 8 runs (164 to 166 atoms): 325 to 925 s each on 16 vCPUs (AMD EPYC).", "a run of our DFT code that needed more memory, 2 runs (164 to 166 atoms): 230 to 347 s each on 16 vCPUs (AMD EPYC).", "rev-vdW-DF2 single point on a slab in our DFT code, with a search for lower electronic states, 2 runs (164 to 166 atoms): 299 to 449 s each on 32 vCPUs (AMD EPYC, Intel Xeon).", "a search for a fragment's poses with the learned potential PET-MAD (102 atoms): 227 s on 16 vCPUs (Intel Xeon).", "a search for a fragment's poses among spectators with the learned potential PET-MAD (166 atoms): 762 s on 16 vCPUs (AMD EPYC).", "rev-vdW-DF2 single point on a slab in our DFT code, with a search for lower electronic states, 2 runs (164 atoms): 218 to 1,869 s each on 16 vCPUs (Intel Xeon).", "r²SCAN+rVV10 single point on a slab in our DFT code, with a search for lower electronic states, 2 runs (164 to 166 atoms): 633 to 785 s each on 16 vCPUs (Intel Xeon).", "optB88-vdW single point on a slab in our DFT code, with a search for lower electronic states, 2 runs (164 to 166 atoms): 138 to 219 s each on 16 vCPUs (AMD EPYC).", "RPBE single point on a slab in our DFT code, with a search for lower electronic states, 2 runs (164 to 166 atoms): 123 to 348 s each on 16 vCPUs (AMD EPYC, Intel Xeon).", "rev-vdW-DF2 force constants of an adsorbate by finite differences in our DFT code (166 atoms): 946 s on 16 vCPUs (Intel Xeon)."]}